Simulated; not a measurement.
{"material": "Sr(001) on Ti₅Si₃(10−10) (Mn₅Si₃ structure)", "family": "metal films on silicides and a germanide", "design": {"metal": "Sr(001)", "substrate": "Ti5Si3(10-10)"}, "interface": "Sr(001) on Ti₅Si₃(10−10) (Mn₅Si₃ structure)", "metal_structure": "fcc", "model": "A clean film on a clean face, at 0 K. It is strained to a common cell with at least six of its atoms to a layer, and never to a smaller one or a multiple of that, even where the two lattices match, so it usually meets the face at many different sites. The work of adhesion is the work to part them, or twice the metal's surface energy if that is less. The contact angle follows from it by the Young–Dupré equation.", "method": "r²SCAN+rVV10 with PAW at 450 eV, in the DFT code. The learned potential PET-MAD searched for the face's reconstruction and the film's placing, and DFT relaxed the lowest that it found, with the ceramic's lower half held and the film's outer layers rigid. There is no dipole correction. Each material's crystal and surface energy, and an insulator's band edges, were calculated once beforehand, and aren't among this design's timed runs.", "check_against_measurements": {"summary": "No measurement of wetting was found for these crystals, so the values are unchecked. On insulating oxides and halides, the same method's changes were 0.73 J/m² off, against 0.84 for predicting none.", "properties": {}}, "caution": "Some of these results are doubtful; see the notes after them.", "work_of_adhesion_J_per_m2": 0.84, "work_to_part_J_per_m2": 1.73, "work_to_part_before_sides_relax_J_per_m2": 1.86, "work_to_part_by_PET_MAD_J_per_m2": 1.53, "given_back_as_sides_relax_J_per_m2": {"film": 0.09, "ceramic": 0.04}, "contact_angle_degrees": 0, "metal_surface_energy_J_per_m2": 0.42, "ceramic_surface_energy_mean_of_both_faces_J_per_m2": 2.5, "first_layer_above_highest_ceramic_atom_angstrom": 2.2, "first_layer_to_nearest_ceramic_atom": {"Sr–Si": {"least_angstrom": 3.23, "mean_angstrom": 3.28, "film_atoms": 6, "film_atoms_near_the_least": 6, "near_means_within_angstrom": 0.35}, "Sr–Ti": {"least_angstrom": 3.25, "mean_angstrom": 3.32, "film_atoms": 6, "film_atoms_near_the_least": 6, "near_means_within_angstrom": 0.35}}, "in_the_top_angstrom_of_a_cell_of_the_bare_face": "2 Si and 4 Ti", "area_angstrom2": 113.7, "film_principal_strains": [0.0535, -0.0221], "angle_as_laid_between_film_shortest_in_plane_bond_and_face_shortest_repeat_degrees": 36.1, "k_mesh": [3, 2, 1], "crystals": ["Ti₅Si₃ is indexed in P63/mcm, with a = 7.432 Å, c = 5.100 Å, as DFT relaxed it. It started from the Crystallography Open Database's entry 1541130, which PET-MAD relaxed first."], "structure_relaxed_by_PET_MAD": {"cell_angstrom": [[-7.432, 5.1, 0.0], [-7.432, -10.201, 0.0], [0.0, 0.0, 34.289]], "elements": ["Si", "Si", "Si", "Si", "Si", "Si", "Ti", "Ti", "Ti", "Ti", "Ti", "Ti", "Ti", "Ti", "Ti", "Ti", "Ti", "Ti", "Si", "Si", "Si", "Ti", "Ti", "Ti", "Ti", "Ti", "Ti", "Si", "Si", "Si", "Ti", "Ti", "Ti", "Ti", "Ti", "Ti", "Ti", "Ti", "Ti", "Ti", "Ti", "Ti", "Si", "Si", "Si", "Si", "Si", "Si", "Si", "Si", "Si", "Si", "Si", "Si", "Ti", "Ti", "Ti", "Ti", "Ti", "Ti", "Ti", "Ti", "Ti", "Ti", "Ti", "Ti", "Si", "Si", "Si", "Ti", "Ti", "Ti", "Ti", "Ti", "Ti", "Si", "Si", "Si", "Ti", "Ti", "Ti", "Ti", "Ti", "Ti", "Ti", "Ti", "Ti", "Ti", "Ti", "Ti", "Si", "Si", "Si", "Si", "Si", "Si", "Sr", "Sr", "Sr", "Sr", "Sr", "Sr", "Sr", "Sr", "Sr", "Sr", "Sr", "Sr", "Sr", "Sr", "Sr", "Sr", "Sr", "Sr", "Sr", "Sr", "Sr", "Sr", "Sr", "Sr"], "positions_angstrom": [[-13.401, -3.827, 5.5], [-5.969, 1.273, 5.5], [-5.969, -3.827, 5.5], [-8.896, -1.276, 5.5], [-8.896, -6.376, 5.5], [-1.464, -1.276, 5.5], [-11.148, -5.102, 5.896], [-3.716, -0.001, 5.896], [-11.148, -0.001, 5.896], [-11.15, -2.551, 5.88], [-3.718, 2.549, 5.88], [-3.718, -2.551, 5.88], [-6.492, -6.379, 6.388], [-6.492, 3.821, 6.388], [-6.492, -1.279, 6.388], [-8.374, -3.824, 6.388], [-8.374, -8.924, 6.388], [-8.374, 1.277, 6.388], [-11.969, -1.28, 8.013], [-11.969, -6.38, 8.013], [-4.537, -1.28, 8.013], [-13.01, -3.828, 8.05], [-5.578, 1.273, 8.05], [-5.578, -3.828, 8.05], [-9.289, -1.273, 8.05], [-9.289, -6.374, 8.05], [-1.857, -1.273, 8.05], [-10.329, -3.822, 8.013], [-2.897, 1.278, 8.013], [-2.897, -3.822, 8.013], [-8.357, -3.824, 9.636], [-8.357, -8.924, 9.636], [-8.357, 1.276, 9.636], [-6.508, -6.376, 9.636], [-6.508, 3.825, 9.636], [-6.508, -1.275, 9.636], [-11.148, -5.1, 10.157], [-3.716, -0.0, 10.157], [-3.716, -5.1, 10.157], [-11.148, -2.55, 10.16], [-3.716, 2.55, 10.16], [-3.716, -2.55, 10.16], [-8.889, -1.275, 10.553], [-8.889, -6.375, 10.553], [-1.457, -1.275, 10.553], [-13.406, -3.825, 10.553], [-5.974, 1.275, 10.553], [-5.974, -3.825, 10.553], [-9.69, -3.825, 11.946], [-2.261, 1.279, 11.946], [-9.693, 1.282, 11.934], [-5.17, -6.374, 11.948], [-12.604, -6.371, 11.948], [-5.17, -1.277, 11.932], [-7.43, -5.099, 12.332], [-0.002, 0.003, 12.332], [-7.432, 0.002, 12.302], [-7.427, -2.55, 12.327], [-7.431, -7.648, 12.332], [-7.434, 2.553, 12.329], [-10.207, -1.274, 12.855], [-10.217, -6.378, 12.875], [-2.787, -1.27, 12.866], [-12.076, -3.822, 12.868], [-4.652, 1.275, 12.848], [-4.643, -3.829, 12.862], [-8.208, -1.237, 14.461], [-8.222, -6.373, 14.487], [-8.234, 3.829, 14.484], [-9.326, -3.817, 14.498], [-1.894, 1.275, 14.496], [-9.338, 1.287, 14.464], [-5.528, -6.374, 14.498], [-12.962, -6.384, 14.5], [-5.515, -1.288, 14.458], [-6.633, -8.923, 14.483], [-6.645, 1.236, 14.456], [-6.625, -3.824, 14.481], [-12.091, -3.823, 16.079], [-4.619, 1.273, 15.982], [-4.67, -3.829, 16.116], [-10.217, -1.267, 16.003], [-10.18, -6.373, 16.103], [-2.731, -1.263, 16.148], [-7.424, -5.086, 16.611], [0.019, -0.009, 16.608], [-7.42, 0.003, 16.673], [-7.462, -2.509, 16.585], [-7.418, -7.645, 16.625], [-7.376, 2.511, 16.573], [-5.159, -6.366, 17.082], [-12.574, -6.392, 17.084], [-5.154, -1.272, 16.997], [-9.702, -3.8, 17.083], [-2.244, 1.28, 17.082], [-9.685, 1.285, 17.011], [-16.37, -6.85, 19.391], [-12.864, -3.919, 19.32], [-17.308, -11.244, 19.22], [-19.775, -4.038, 19.196], [-16.788, -1.134, 19.346], [-20.664, -8.451, 19.365], [-18.524, -7.647, 22.825], [-16.211, -4.115, 22.649], [-13.449, -0.949, 22.66], [-14.825, -10.206, 22.659], [-12.481, -6.689, 22.688], [-9.745, -3.494, 22.713], [-15.45, -7.214, 25.757], [-12.973, -3.814, 25.757], [-17.927, -10.615, 25.757], [-19.166, -4.664, 25.757], [-16.689, -1.264, 25.757], [-21.643, -8.065, 25.757], [-18.547, -7.64, 28.79], [-16.069, -4.239, 28.79], [-13.592, -0.839, 28.79], [-14.831, -10.19, 28.79], [-12.354, -6.789, 28.79], [-9.876, -3.389, 28.79]]}, "structure_relaxed_by_DFT": {"cell_angstrom": [[-7.432, 5.1, 0.0], [-7.432, -10.201, 0.0], [0.0, 0.0, 34.289]], "elements": ["Si", "Si", "Si", "Si", "Si", "Si", "Ti", "Ti", "Ti", "Ti", "Ti", "Ti", "Ti", "Ti", "Ti", "Ti", "Ti", "Ti", "Si", "Si", "Si", "Ti", "Ti", "Ti", "Ti", "Ti", "Ti", "Si", "Si", "Si", "Ti", "Ti", "Ti", "Ti", "Ti", "Ti", "Ti", "Ti", "Ti", "Ti", "Ti", "Ti", "Si", "Si", "Si", "Si", "Si", "Si", "Si", "Si", "Si", "Si", "Si", "Si", "Ti", "Ti", "Ti", "Ti", "Ti", "Ti", "Ti", "Ti", "Ti", "Ti", "Ti", "Ti", "Si", "Si", "Si", "Ti", "Ti", "Ti", "Ti", "Ti", "Ti", "Si", "Si", "Si", "Ti", "Ti", "Ti", "Ti", "Ti", "Ti", "Ti", "Ti", "Ti", "Ti", "Ti", "Ti", "Si", "Si", "Si", "Si", "Si", "Si", "Sr", "Sr", "Sr", "Sr", "Sr", "Sr", "Sr", "Sr", "Sr", "Sr", "Sr", "Sr", "Sr", "Sr", "Sr", "Sr", "Sr", "Sr", "Sr", "Sr", "Sr", "Sr", "Sr", "Sr"], "positions_angstrom": [[-13.401, -3.827, 5.5], [-5.969, 1.273, 5.5], [-5.969, -3.827, 5.5], [-8.896, -1.276, 5.5], [-8.896, -6.376, 5.5], [-1.464, -1.276, 5.5], [-11.148, -5.102, 5.896], [-3.716, -0.001, 5.896], [-11.148, -0.001, 5.896], [-11.15, -2.551, 5.88], [-3.718, 2.549, 5.88], [-3.718, -2.551, 5.88], [-6.492, -6.379, 6.388], [-6.492, 3.821, 6.388], [-6.492, -1.279, 6.388], [-8.374, -3.824, 6.388], [-8.374, -8.924, 6.388], [-8.374, 1.277, 6.388], [-11.969, -1.28, 8.013], [-11.969, -6.38, 8.013], [-4.537, -1.28, 8.013], [-13.01, -3.828, 8.05], [-5.578, 1.273, 8.05], [-5.578, -3.828, 8.05], [-9.289, -1.273, 8.05], [-9.289, -6.374, 8.05], [-1.857, -1.273, 8.05], [-10.329, -3.822, 8.013], [-2.897, 1.278, 8.013], [-2.897, -3.822, 8.013], [-8.357, -3.824, 9.636], [-8.357, -8.924, 9.636], [-8.357, 1.276, 9.636], [-6.508, -6.376, 9.636], [-6.508, 3.825, 9.636], [-6.508, -1.275, 9.636], [-11.148, -5.1, 10.157], [-3.716, -0.0, 10.157], [-3.716, -5.1, 10.157], [-11.148, -2.55, 10.16], [-3.716, 2.55, 10.16], [-3.716, -2.55, 10.16], [-8.889, -1.275, 10.553], [-8.889, -6.375, 10.553], [-1.457, -1.275, 10.553], [-13.406, -3.825, 10.553], [-5.974, 1.275, 10.553], [-5.974, -3.825, 10.553], [-9.694, -3.827, 11.947], [-2.262, 1.276, 11.948], [-9.696, 1.279, 11.935], [-5.17, -6.374, 11.948], [-12.601, -6.371, 11.947], [-5.168, -1.276, 11.934], [-7.433, -5.101, 12.328], [0.0, 0.003, 12.329], [-7.432, 0.001, 12.302], [-7.43, -2.551, 12.319], [-7.432, -7.649, 12.325], [-7.433, 2.553, 12.321], [-10.216, -1.274, 12.852], [-10.219, -6.376, 12.867], [-2.788, -1.272, 12.867], [-12.076, -3.822, 12.864], [-4.647, 1.276, 12.849], [-4.644, -3.826, 12.863], [-8.21, -1.249, 14.451], [-8.224, -6.38, 14.478], [-8.221, 3.822, 14.475], [-9.332, -3.822, 14.485], [-1.89, 1.271, 14.487], [-9.33, 1.282, 14.452], [-5.538, -6.368, 14.488], [-12.959, -6.377, 14.486], [-5.53, -1.279, 14.45], [-6.638, -8.918, 14.477], [-6.649, 1.25, 14.449], [-6.641, -3.816, 14.472], [-12.082, -3.817, 16.053], [-4.623, 1.276, 15.961], [-4.671, -3.827, 16.072], [-10.23, -1.272, 15.97], [-10.202, -6.379, 16.067], [-2.746, -1.268, 16.097], [-7.426, -5.095, 16.602], [0.006, 0.001, 16.605], [-7.428, 0.002, 16.619], [-7.458, -2.512, 16.591], [-7.425, -7.647, 16.626], [-7.393, 2.515, 16.587], [-5.17, -6.355, 17.071], [-12.6, -6.387, 17.072], [-5.168, -1.286, 16.987], [-9.687, -3.81, 17.071], [-2.249, 1.265, 17.071], [-9.689, 1.295, 16.992], [-16.451, -6.747, 19.356], [-12.82, -3.881, 19.295], [-17.236, -11.269, 19.188], [-19.856, -4.033, 19.185], [-16.843, -1.201, 19.307], [-20.589, -8.576, 19.328], [-18.539, -7.646, 22.82], [-16.246, -4.092, 22.624], [-13.415, -0.987, 22.626], [-14.824, -10.208, 22.603], [-12.52, -6.66, 22.661], [-9.712, -3.529, 22.671], [-15.448, -7.216, 25.712], [-12.971, -3.816, 25.712], [-17.925, -10.616, 25.712], [-19.164, -4.666, 25.712], [-16.687, -1.266, 25.712], [-21.641, -8.066, 25.712], [-18.545, -7.641, 28.745], [-16.067, -4.241, 28.745], [-13.59, -0.841, 28.745], [-14.829, -10.191, 28.745], [-12.352, -6.791, 28.745], [-9.874, -3.391, 28.745]]}, "work_of_adhesion_is_capped": "The calculated work to part is larger than the metal's own work of cohesion, so the work of adhesion is the latter. The work to part is the interface's, and a margin of under about 0.1 J/m² doesn't settle which would break first.", "notes_on_the_results": {"warnings": ["The first layer's atoms have moved sideways against one another by 0.9 Å in rms, so that layer has turned or rearranged under the rest of the film, and the results are for that structure. In PET-MAD this placing takes 1.53 J/m² to part, against a median of 1.53 for all 16."]}, "run_times": ["search of a film's placings with PET-MAD (120 atoms): 119 s on 16 vCPUs (AMD EPYC).", "r²SCAN+rVV10 relaxation of a slab, 5 runs (24 to 120 atoms): 29 to 368 s each on 16 vCPUs (Intel Xeon)."]}